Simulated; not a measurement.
{"formula": "Y3IrO7", "space_group": "P2_1/m", "property": "altermagnetism and spin splitting", "method": {"name": "r²SCAN", "program": "dft", "known_error": "Its classing of a given order agreed with a second analysis for all 137 antiferromagnets in our tests, so it is as sure as the calculated order and structure."}, "notes": ["These values belong to the calculated collinear order, which may well not be the real one, and another order would have others.", "The values leave out spin–orbit coupling.", "The remaining notes are on the crystal's structure and ground state.", "The magnetic orders were compared without spin–orbit coupling, which is strong on Ir, and can change which is lowest.", "r²SCAN can choose the wrong magnetic order, or give one to a crystal that really has none."], "caution": "The crystal's structure or ground state is in some doubt; see the notes after the results.", "values": {"is_altermagnet": false, "largest_spin_moment_within_a_sphere_μB": 0.81, "best_other_order_less_best_altermagnet_meV_per_magnetic_atom": -2.2}, "structure": {"cell": {"a": 6.305, "b": 7.321, "c": 6.463, "beta": 109.98}, "sites": [["Y", "2a", 0, 0, 0], ["Y", "2e", 0.0707, 0.25, 0.5175], ["Y", "2e", 0.5177, 0.25, 0.0635], ["Ir", "2d", 0.5, 0, 0.5], ["O", "2e", 0.1475, 0.25, 0.8776], ["O", "2e", 0.4071, 0.25, 0.3964], ["O", "2e", 0.8949, 0.25, 0.1604], ["O", "4f", 0.189, 0.5393, 0.4566], ["O", "4f", 0.4226, 0.5352, 0.1747]], "relaxed_in": "r²SCAN", "starting_structure": "a guess, made by putting other elements into another crystal's structure, and relaxing or resizing it with learned potentials"}, "ground_state": {"method": "r²SCAN", "program": "dft", "energy_above_hull_meV_per_atom": 11, "magnetic_order": "antiferromagnetic"}, "notes_on_the_results": {"notes": ["In the calculated order, spins are opposed in all of the Ir–Ir pairs at 3.66 Å. The real crystal's pattern can be another.", "It isn't an altermagnet, since a translation takes one spin's atoms to the other's, which makes the two spins' bands the same at every k-point. Of the orders that were searched, the best altermagnet lies 2.2 meV per Ir higher.", "The remaining notes are on the crystal's structure and ground state.", "The crystal's relaxation began in space group Cmcm with 22 atoms in the primitive cell, and didn't keep that symmetry.", "The crystal lies 11 meV per atom above another structure of this formula, one from Alexandria in space group Cmcm.", "Against the structure on which the magnetic orders were first compared, the lowest one's relaxation strains the crystal by up to 1.5% and shifts atoms by up to 0.12 Å.", "Without a U, the gap in r²SCAN of a compound with moments on an open d shell can be several times too narrow.", "By the formula's charges, its Ir has four 5d electrons, and in an octahedron spin–orbit coupling usually leaves such an ion with no moment (J = 0). So the real crystal may well have no moments on Ir, and no order of them. In our tests K₂OsBr₆ and Ba₂YIrO₆ kept their moments even with the coupling, though both are really non-magnetic (Warzanowski et al., doi:10.1103/PhysRevB.108.125120, 2023; and Hammerath et al., arXiv:1707.06027, 2017)."]}}